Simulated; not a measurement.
{"formula": "Zr6RuN", "space_group": "P-1", "property": "optical response and colour of a metal", "method": {"name": "r²SCAN", "program": "dft", "known_error": "In our tests on 21 metals, its reflectance near 633 nm missed the measured one by 4 percentage points in the median, but by 19 to 28 in copper, TiN and AuAl₂, and in an earlier test by 38 in VN."}, "notes": ["The spectrum is that of independent particles, without local fields or spin–orbit coupling. The free electrons' damping isn't calculated, but taken as 0.1 eV. The transitions between bands are smeared by 0.1 eV, and their lifetimes, which would smooth peaks and dips, are left out.", "A reflectance is a flat surface's at normal incidence, and the colour is that of its mirror reflection in daylight. They and ε are means over polarisations. The film is free-standing and has that mean ε, and the sunlight is AM1.5G. The sphere is far smaller than the wavelength, and a value for a range is a mean over photon energy.", "The lowest plasmon is taken as the first energy at which ε₁ rises through zero with an ε₂ under 2, or under 5 if that zero is sharp. The strongest peak of energy loss can lie far higher. Over 8 eV ε₁ often grazes zero, so the plasmon can be many eV wide, and another zero could have counted. Its energy hasn't been tested against measurement."], "structure": {"cell": {"a": 5.079, "b": 5.749, "c": 5.855, "alpha": 97.48, "beta": 113.6, "gamma": 90.95}, "sites": [["Zr", "2i", 0.1098, 0.6373, 0.2369], ["Zr", "2i", 0.2584, 0.1759, 0.513], ["Zr", "2i", 0.4376, 0.7137, 0.8406], ["Ru", "1a", 0, 0, 0], ["N", "1h", 0.5, 0.5, 0.5]], "relaxed_in": "r²SCAN", "starting_structure": "a calculated one from the Alexandria database"}, "values": {"unscreened_plasma_energy_of_free_electrons_eV": 2.73, "least_unscreened_plasma_energy_over_polarisations_eV": 2.48, "polarisation_of_plasmon_and_onset": "in the direction in which the crystal conducts best", "lowest_plasmon_eV": 16.33, "interband_onset_eV": null, "reflectance_percent": {"450 nm": 53, "550 nm": 54, "633 nm": 55, "650 nm": 55}, "permittivity_at_633_nm": {"ε1": 3.1, "ε2": 24}, "interband_ε2": {"0.5 eV": 57, "0.75 eV": 43, "1 eV": 34, "1.25 eV": 31, "1.5 eV": 31, "2 eV": 24, "3 eV": 17, "5 eV": 8.1}, "colour_CIELAB": {"L*": 79, "a*": 0, "b*": 1, "C*": 1}, "sunlight_absorbed_by_an_opaque_piece_percent": 43, "daylight_through_a_10_nm_film_percent": 20, "width_of_hyperbolic_range_eV": 0.0, "absorption_of_a_small_sphere_in_water_um2_per_um3": {"400 to 700 nm": 12, "700 to 1350 nm": 4.2}, "mean_interband_ε2_from_800_to_2500_nm": 37}, "ground_state": {"method": "r²SCAN", "program": "dft", "energy_above_hull_meV_per_atom": 61, "magnetic_order": "none"}, "notes_on_the_results": {"notes": ["The free electrons' plasma energy is 2.73 eV (3.1 at 57° from b, 2.6 at 33° from b and 2.5 at 31° from a). The plasmon is given for light polarised in the direction in which the crystal conducts best. That polarisation's ε₁ first rises through zero at 0.93 eV, but with an ε₂ of 38 that is too damped to count as a plasmon. The lowest zero that is sharp, or has little loss, is the plasmon at 16.33 eV.", "For light polarised in the direction in which the crystal conducts best, the ε₂ of the transitions between bands is already over 1 at 0.3 eV, the lowest energy that is looked at, so no onset is given. A clear window, in which it stays under 1 just above the plasmon, is looked for only where the plasmon lies under 5 eV.", "At 633 nm, by axis, ε is −0.70 + 26i at 15° from a, 3.2 + 23i at 54° from b and 6.8 + 24i at 40° from b. Depending on the polarisation, the reflectance runs from 53 to 58%, a contrast of 5 points.", "The absorption of a small sphere of it in water has no strong, clear peak between 0.5 and 5 eV, but rises to 64 μm² per μm³ by 5 eV. The sphere's plasmon needs ε₁ near −3.5 and a small ε₂.", "From 1.75 eV to 3.45 eV, ε₁ is negative for one polarisation and positive for another, and that is the widest of several such stretches. But to count as hyperbolic it has to be larger in size than ε₂ in both, and no such range is 0.05 eV wide. Within that stretch it comes nearest at 2.56 eV, where ε is −3.6 + 20i at 32° from a and 3.5 + 20i at 37° from b."]}, "run_times": {"this_property": ["r²SCAN single point with independent-particle optics (8 atoms, 392 k-points, 196-point k-mesh for the optics, 128 bands, k·p interpolation between the k-points): 67 s on 16 vCPUs (Intel Xeon)."]}}